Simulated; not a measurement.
{"formula": "Nb(PF6)F4", "space_group": "P-1", "property": "electric field gradients and quadrupole couplings", "method": {"name": "r²SCAN+rVV10", "program": "dft", "known_error": "In our tests on 74 crystals, 83 quadrupole couplings of various elements lay typically 10% from the measured ones, and within 25% four times in five, though small ones can be far off."}, "notes": ["The gradients are for atoms at rest. Vzz is the tensor's principal value of largest size. A coupling is the size of eQVzz/h, for the isotope's tabulated quadrupole moment Q (Stone, IAEA, INDC(NDS)-0833, 2021). A site's number counts its element's sites in the structure's order.", "The remaining notes are on the crystal's structure and ground state.", "The gap of a halide in r²SCAN+rVV10 is typically 25 to 35% too narrow, by our tests."], "values": {"sites": {"Nb": {"Vzz_1e21_V_per_m2": -12.7, "asymmetry": 0.22, "Vzz_axis": "at 84° to its shortest bond (to F)", "isotope": "93Nb", "quadrupole_coupling_size_MHz": 98.5, "highest_NQR_line_MHz": 16.4}, "P": {"Vzz_1e21_V_per_m2": -3.22, "asymmetry": 0.56}, "F1": {"Vzz_1e21_V_per_m2": 3.8, "asymmetry": 0.28}, "F2": {"Vzz_1e21_V_per_m2": 6.38, "asymmetry": 0.3}, "F3": {"Vzz_1e21_V_per_m2": 6.33, "asymmetry": 0.35}, "F4": {"Vzz_1e21_V_per_m2": 18.8, "asymmetry": 0.03}, "F5": {"Vzz_1e21_V_per_m2": 19.5, "asymmetry": 0.09}, "F6": {"Vzz_1e21_V_per_m2": 19.6, "asymmetry": 0.1}, "F7": {"Vzz_1e21_V_per_m2": 18.9, "asymmetry": 0.02}, "F8": {"Vzz_1e21_V_per_m2": 20.1, "asymmetry": 0.03}, "F9": {"Vzz_1e21_V_per_m2": 20.4, "asymmetry": 0.02}, "F10": {"Vzz_1e21_V_per_m2": 4.11, "asymmetry": 0.25}}}, "structure": {"cell": {"a": 5.52, "b": 6.625, "c": 9.214, "alpha": 88.96, "beta": 72.94, "gamma": 78.21}, "sites": [["Nb", "2i", 0.1689, 0.3632, 0.2269], ["P", "2i", 0.4627, 0.262, 0.6919], ["F", "2i", 0.0071, 0.2097, 0.1401], ["F", "2i", 0.0943, 0.2792, 0.4233], ["F", "2i", 0.1592, 0.5963, 0.1163], ["F", "2i", 0.2233, 0.4571, 0.6622], ["F", "2i", 0.276, 0.1082, 0.7177], ["F", "2i", 0.3005, 0.8961, 0.2817], ["F", "2i", 0.3547, 0.549, 0.3383], ["F", "2i", 0.3609, 0.3424, 0.8651], ["F", "2i", 0.4393, 0.7795, 0.4849], ["F", "2i", 0.499, 0.2262, 0.1365]], "relaxed_in": "r²SCAN+rVV10", "starting_structure": "a guess, made by putting other elements into another crystal's structure, and relaxing or resizing it with learned potentials"}, "ground_state": {"method": "r²SCAN+rVV10", "program": "dft", "energy_above_hull_meV_per_atom": 36, "magnetic_order": "none"}, "notes_on_the_results": {"notes": ["By Löwdin's projections, Nb's d orbitals hold 2.66 electrons, and dxy + dx²−y² − (dxz + dyz)/2 − dz² is −0.08, with z along the axis of Vzz. These counts move charge from anions to cations, so they compare only between sites with like neighbours, and to about 0.03 electron. A positive imbalance makes Vzz more positive, but uneven p orbitals, which aren't counted, often outweigh it."]}, "run_times": {"this_property": ["r²SCAN+rVV10 single point with electric field gradients (24 atoms, 140 k-points): 22 s on 16 vCPUs (AMD EPYC).", "r²SCAN+rVV10 single point (24 atoms, 140 k-points): 26 s on 16 vCPUs (AMD EPYC).", "Together these used 13 vCPU-minutes."]}}